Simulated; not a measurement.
{"material": "W(110) on SrVO₃(110) (cubic perovskite structure)", "family": "metal films on metallic oxides", "design": {"metal": "W(110)", "substrate": "SrVO3(110)"}, "interface": "W(110) on SrVO₃(110) (cubic perovskite structure)", "metal_structure": "bcc", "model": "A clean film on a clean face, at 0 K. It is strained to a common cell with at least six of its atoms to a layer, and never to a smaller one or a multiple of that, even where the two lattices match, so it usually meets the face at many different sites. The work of adhesion is the work to part them, or twice the metal's surface energy if that is less. The contact angle follows from it by the Young–Dupré equation.", "method": "r²SCAN+rVV10 with PAW at 450 eV, in the DFT code. The learned potential PET-MAD searched for the face's reconstruction and the film's placing, and DFT relaxed the lowest that it found, with the ceramic's lower half held and the film's outer layers rigid. There is no dipole correction. Each material's crystal and surface energy, and an insulator's band edges, were calculated once beforehand, and aren't among this design's timed runs.", "check_against_measurements": {"summary": "No measurement of wetting was found for these crystals, so the values are unchecked. On insulating oxides and halides, the same method's changes were 0.73 J/m² off, against 0.84 for predicting none.", "properties": {}}, "warnings": ["This face is polar, so half of its outermost plane was moved to the slab's other side. A real one may be compensated otherwise."], "caution": "Some of these results are doubtful; see the notes after them.", "work_of_adhesion_J_per_m2": 2.28, "work_to_part_J_per_m2": 2.28, "work_to_part_before_sides_relax_J_per_m2": 4.21, "work_to_part_by_PET_MAD_J_per_m2": 1.63, "given_back_as_sides_relax_J_per_m2": {"film": 0.18, "ceramic": 1.75}, "contact_angle_degrees": 115, "metal_surface_energy_J_per_m2": 3.91, "ceramic_surface_energy_mean_of_both_faces_J_per_m2": 1.66, "first_layer_above_highest_ceramic_atom_angstrom": 1.39, "first_layer_to_nearest_ceramic_atom": {"W–O": {"least_angstrom": 2.0, "mean_angstrom": 2.27, "film_atoms": 6, "film_atoms_near_the_least": 5, "near_means_within_angstrom": 0.35}, "W–V": {"least_angstrom": 2.82, "mean_angstrom": 3.3, "film_atoms": 6, "film_atoms_near_the_least": 3, "near_means_within_angstrom": 0.35}, "W–Sr": {"least_angstrom": 3.11, "mean_angstrom": 3.49, "film_atoms": 6, "film_atoms_near_the_least": 2, "near_means_within_angstrom": 0.35}}, "in_the_top_angstrom_of_a_cell_of_the_bare_face": "1 O", "area_angstrom2": 41.2, "film_principal_strains": [-0.0139, -0.0139], "angle_as_laid_between_film_shortest_in_plane_bond_and_face_shortest_repeat_degrees": 19.5, "k_mesh": [5, 3, 1], "crystals": ["SrVO₃ is indexed in Pm-3m, with a = 3.818 Å, as DFT relaxed it. It started from the Crystallography Open Database's entry 1512117, which PET-MAD relaxed first."], "structure_relaxed_by_PET_MAD": {"cell_angstrom": [[-5.399, 0.0, 0.0], [0.0, -7.636, 0.0], [0.0, 0.0, 29.815]], "elements": ["O", "O", "V", "V", "O", "O", "Sr", "Sr", "O", "O", "O", "O", "V", "V", "O", "O", "Sr", "Sr", "O", "O", "O", "O", "V", "V", "O", "O", "Sr", "Sr", "O", "O", "O", "O", "V", "V", "O", "O", "Sr", "Sr", "O", "O", "W", "W", "W", "W", "W", "W", "W", "W", "W", "W", "W", "W", "W", "W", "W", "W", "W", "W", "W", "W", "W", "W", "W", "W"], "positions_angstrom": [[-1.288, -1.908, 5.5], [-1.288, -5.726, 5.5], [-2.525, -1.9, 6.653], [-2.525, -5.718, 6.653], [-2.823, -3.819, 6.605], [-2.823, -0.001, 6.605], [-0.014, -3.814, 6.672], [-0.014, -7.632, 6.672], [-1.47, -1.909, 8.088], [-1.47, -5.727, 8.088], [-4.181, -1.909, 7.831], [-4.181, -5.727, 7.831], [-0.019, -1.91, 9.356], [-0.019, -5.728, 9.356], [-0.011, -3.817, 9.327], [-0.011, -7.635, 9.327], [-2.765, -3.818, 9.336], [-2.765, -7.636, 9.336], [-4.049, -1.909, 10.686], [-4.049, -5.727, 10.686], [-1.35, -1.909, 10.686], [-1.35, -5.727, 10.686], [-2.725, -1.922, 12.043], [-2.723, -5.714, 12.027], [-2.681, -3.815, 12.004], [-2.72, -0.0, 12.071], [-0.032, -3.805, 11.997], [-0.03, -0.014, 12.032], [-1.391, -1.944, 13.551], [-1.396, -5.692, 13.517], [-4.125, -1.999, 13.386], [-4.119, -5.619, 13.382], [-5.395, -1.833, 14.866], [-5.396, -5.775, 14.784], [-0.24, -3.793, 15.303], [0.028, 0.02, 14.71], [-2.732, -3.835, 14.56], [-2.758, -7.666, 14.593], [-3.696, -2.067, 15.988], [-3.783, -5.757, 16.02], [-1.454, -1.008, 17.632], [-4.257, -1.044, 17.638], [-3.226, -3.502, 17.64], [-2.373, -6.141, 17.55], [-0.662, -3.587, 17.322], [-5.105, -6.137, 17.565], [-0.623, 0.221, 19.853], [-3.317, 0.236, 19.835], [-2.409, -2.336, 19.809], [-1.503, -4.882, 19.802], [-5.127, -2.331, 19.808], [-4.229, -4.856, 19.783], [-1.518, -1.05, 22.08], [-4.218, -1.05, 22.08], [-3.318, -3.595, 22.08], [-2.418, -6.14, 22.08], [-0.618, -3.595, 22.08], [-5.117, -6.14, 22.08], [-0.618, 0.223, 24.315], [-3.318, 0.223, 24.315], [-2.418, -2.322, 24.315], [-1.518, -4.868, 24.315], [-5.117, -2.322, 24.315], [-4.218, -4.868, 24.315]]}, "structure_relaxed_by_DFT": {"cell_angstrom": [[-5.399, 0.0, 0.0], [0.0, -7.636, 0.0], [0.0, 0.0, 29.815]], "elements": ["O", "O", "V", "V", "O", "O", "Sr", "Sr", "O", "O", "O", "O", "V", "V", "O", "O", "Sr", "Sr", "O", "O", "O", "O", "V", "V", "O", "O", "Sr", "Sr", "O", "O", "O", "O", "V", "V", "O", "O", "Sr", "Sr", "O", "O", "W", "W", "W", "W", "W", "W", "W", "W", "W", "W", "W", "W", "W", "W", "W", "W", "W", "W", "W", "W", "W", "W", "W", "W"], "positions_angstrom": [[-1.288, -1.908, 5.5], [-1.288, -5.726, 5.5], [-2.525, -1.9, 6.653], [-2.525, -5.718, 6.653], [-2.823, -3.819, 6.605], [-2.823, -0.001, 6.605], [-0.014, -3.814, 6.672], [-0.014, -7.632, 6.672], [-1.47, -1.909, 8.088], [-1.47, -5.727, 8.088], [-4.181, -1.909, 7.831], [-4.181, -5.727, 7.831], [-0.019, -1.91, 9.356], [-0.019, -5.728, 9.356], [-0.011, -3.817, 9.327], [-0.011, -7.635, 9.327], [-2.765, -3.818, 9.336], [-2.765, -7.636, 9.336], [-4.049, -1.909, 10.686], [-4.049, -5.727, 10.686], [-1.35, -1.909, 10.686], [-1.35, -5.727, 10.686], [-2.708, -1.908, 12.023], [-2.702, -5.726, 12.011], [-2.675, -3.814, 11.984], [-2.725, 0.003, 12.055], [-0.013, -3.802, 11.975], [-0.016, -0.011, 12.036], [-1.398, -1.903, 13.529], [-1.391, -5.716, 13.507], [-4.141, -1.983, 13.372], [-4.114, -5.621, 13.4], [-5.405, -1.847, 14.836], [-5.408, -5.737, 14.758], [-0.257, -3.813, 15.239], [0.069, 0.034, 14.747], [-2.721, -3.814, 14.479], [-2.764, -7.654, 14.582], [-3.734, -2.136, 15.928], [-3.716, -5.49, 16.126], [-1.463, -1.116, 17.605], [-4.248, -1.131, 17.58], [-3.28, -3.667, 17.535], [-2.372, -6.246, 17.574], [-0.695, -3.64, 17.301], [-5.122, -6.218, 17.522], [-0.618, 0.136, 19.795], [-3.323, 0.155, 19.784], [-2.406, -2.407, 19.753], [-1.511, -4.952, 19.737], [-5.112, -2.42, 19.746], [-4.225, -4.946, 19.726], [-1.512, -1.133, 22.025], [-4.212, -1.133, 22.025], [-3.312, -3.678, 22.025], [-2.412, -6.224, 22.025], [-0.612, -3.678, 22.025], [-5.112, -6.224, 22.025], [-0.612, 0.139, 24.26], [-3.312, 0.139, 24.26], [-2.412, -2.406, 24.26], [-1.512, -4.951, 24.26], [-5.112, -2.406, 24.26], [-4.212, -4.951, 24.26]]}, "notes_on_the_results": {"known_limit": "There is no Hubbard U, and no spin unless the metal is a magnet, so the oxide's metal ions at the cut face may be poorly described. ", "warnings": ["The ceramic's top, from which the height is taken, is at its highest O, and 0.25 Å above the bare face's. Of the atoms in its outer 1 Å, 2 of 3 O have risen by 0.25 to 0.47 Å. The rest have kept their heights within 0.1 Å."]}, "run_times": ["search of a film's placings with PET-MAD (64 atoms): 60 s on 16 vCPUs (AMD EPYC).", "r²SCAN+rVV10 relaxation of a slab, 5 runs (24 to 64 atoms): 22 to 410 s each on 16 vCPUs (AMD EPYC, Intel Xeon)."]}